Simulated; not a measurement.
{"material": "amorphous SiO₂/largely crystalline HfO₂ with an oxide layer of B, at 3.6×10¹⁴ cations/cm²", "family": "thinner and thicker dipole layers between amorphous silica and largely crystalline hafnia", "design": {"dopant": "B", "codopant": null, "share": 50, "cations": 4}, "added_cations_1e14_per_cm2": {"B": 3.63}, "method": "Learned potentials made this structure. NEP89 quenched the two films, and PET-MAD relaxed them, and then, with every mass set to 25 u, melted the middle of the stack at 5000 K, held it at 3200 K for 4.5 ps, cooled it to 1400 K in 9 ps and then to 100 K, and relaxed it. r²SCAN at 500 eV (PAW, Γ point, dipole correction) then relaxed it for up to 12 steps, towards 0.12 eV/Å. Atoms tagged 0 stayed where the potentials put them, and those tagged 2 moved as one body. The undoped stacks' and crystalline oxides' values were calculated beforehand in the DFT code, with the same PAW files. A threshold shift is the vacuum step of a blank, which is the same stack with a layer of HfO₂, less this stack's. The blank's layer has as many cations as this one. What HSE06 adds to the blank is taken from a blank with eight. No cell was tested for whether bonds still join the silica to the hafnia.", "check_against_measurements": "At this dose the method failed its check. With La, Al and Y, mean shifts from the blank were 0.165 V off, where predicting no shift gives 0.166, though the three came out in the measured order. From the stack with no layer, which wasn't the check's zero, they were 0.05 V off. The measured values were interpolated or scaled from other doses, and the other elements and quantities are unchecked at this one. No measured shift was compared for B.", "limits": "There is no silicon channel, gate metal or fixed charge, and the layer was put at the interface by hand. The potentials have no explicit long-range electrostatics. PET-MAD's energies favour large dipoles more than r²SCAN's do, so it probably exaggerates differences between layers. The slab's free faces can set its gap. The melt's height is fixed by an assumed volume for each oxide, which the added thickness mostly repeats.", "note": "This is one small glass. Its step scatters from glass to glass by 0.6 to 1.2 V, depending on the layer, so only the mean of many is a prediction. A state's shares are as the DFT code divides it among the atoms, and another division would give other shares.", "zero_of_the_shifts": "The blank only adds HfO₂ to HfO₂, which should shift nothing, yet its vacuum step lies 0.21 ± 0.05 V from that of the stack with no layer, for an unknown cause. So the zero of these shifts is unsure by about that much, and those from the blank were mostly more negative than the measured ones. This layer's mean shift is negative from the blank and positive from the stack with no layer, so the calculation doesn't show which way it moves a threshold.", "threshold_shift_of_all_cells_V": {"mean": -0.098, "standard_error": 0.08, "cells": 127, "mean_from_the_stack_with_no_layer": 0.111}, "r2SCAN": {"vacuum_step_hafnia_less_silica_eV": -1.327, "slab_gap_eV": 4.128, "highest_filled_state_shares": {"O": 0.95, "Si": 0.0, "Hf": 0.04, "B": 0.0}, "lowest_empty_state_shares": {"O": 0.42, "Si": 0.0, "Hf": 0.58, "B": 0.0}, "threshold_shift_V": 0.267, "largest_force_left_eV_per_angstrom": 0.109, "dopants": {"B": {"effective_coordination_number": 2.96, "oxygen_bond_angstrom": 1.368, "share_of_its_oxygens_on_Si": 0.45, "share_of_its_oxygens_on_Hf": 0.55}}, "Si_O_Si_bridges": 39, "oxygens_on_one_Si": 18, "O_O_bonds": 0}, "structure_from_the_learned_potentials": {"cell_angstrom": [10.5, 10.5, 28.0], "elements": "O O Si O O O O Si Si O O Si O O O Si O O Si Si Si O O Si O O O Si O O Si Si O O O O O Si Si O O O Si Si O O Si O O Si O O O O O O O O O Si O Si Si O O O O Si Si O O Si Hf O O O Hf Hf O O O Hf O Hf O Hf Hf O O Hf Hf O O O O Hf O O O O Hf Hf O Hf Hf O O O O O O O O O Hf Hf Hf Hf O O O O O Hf O O Hf O O O O Hf O O O Hf Hf O O O Hf O O O B B B B O O O O O O", "tags": "1000101110101100011011011111001100111011010100010001010111100101000010001122121211112122222221222112121221121122111212221221111111121222112212211111111111", "positions_angstrom": [[10.163, 1.424, 11.82], [0.514, 7.755, 8.23], [7.578, 5.099, 6.269], [5.448, 2.96, 7.623], [0.291, 9.689, 10.672], [6.96, 9.418, 6.052], [10.037, 6.959, 12.666], [10.454, 2.066, 13.293], [2.57, 0.584, 9.638], [1.35, 4.02, 5.684], [1.193, 9.445, 13.142], [0.034, 3.964, 6.669], [1.2, 1.446, 9.703], [10.427, 1.183, 14.702], [3.249, 5.728, 5.915], [6.077, 6.374, 8.522], [7.47, 6.648, 5.695], [10.025, 6.235, 10.098], [10.321, 0.724, 10.32], [3.808, 7.034, 6.679], [5.298, 3.018, 11.09], [3.682, 1.08, 14.706], [5.039, 7.69, 5.85], [3.788, 10.335, 15.711], [1.43, 5.434, 11.809], [8.065, 0.157, 10.958], [6.351, 2.051, 10.362], [5.572, 5.772, 11.468], [6.71, 7.757, 7.956], [0.316, 5.029, 7.86], [6.708, 0.512, 10.011], [1.627, 9.388, 11.587], [4.504, 6.445, 8.053], [2.979, 3.756, 7.756], [6.781, 0.631, 13.539], [2.758, 10.495, 11.162], [9.403, 4.504, 11.848], [4.164, 3.02, 8.58], [10.342, 5.785, 11.617], [8.897, 5.522, 16.412], [4.05, 3.232, 5.432], [2.097, 6.093, 9.435], [5.555, 2.891, 6.016], [8.158, 6.785, 15.823], [9.461, 0.794, 8.863], [3.743, 1.508, 8.988], [9.966, 0.881, 7.333], [4.278, 2.339, 12.104], [0.534, 10.145, 7.021], [2.902, 4.169, 6.164], [2.411, 9.718, 8.76], [6.217, 6.33, 10.112], [6.595, 4.036, 5.504], [6.066, 4.255, 11.762], [0.008, 2.388, 7.056], [7.444, 8.865, 13.154], [0.055, 10.278, 17.856], [5.831, 10.07, 11.076], [2.21, 7.906, 11.324], [0.559, 6.25, 8.871], [9.084, 4.483, 6.103], [7.047, 10.13, 12.232], [1.488, 8.949, 7.674], [4.464, 3.81, 9.927], [8.576, 0.774, 6.523], [6.12, 1.372, 5.841], [6.996, 5.216, 7.804], [7.029, 0.372, 6.778], [2.494, 6.356, 10.982], [2.605, 8.134, 6.788], [6.599, 0.377, 8.402], [6.583, 7.89, 6.331], [6.909, 9.734, 14.961], [2.366, 1.989, 18.895], [6.402, 5.564, 22.56], [1.484, 0.316, 20.754], [1.944, 3.732, 17.856], [2.594, 9.063, 21.036], [5.029, 9.388, 15.22], [9.26, 3.814, 20.556], [3.977, 5.988, 11.454], [3.305, 2.693, 13.744], [4.176, 0.391, 17.233], [8.758, 3.956, 17.753], [3.96, 2.066, 22.524], [0.315, 7.97, 14.105], [0.008, 0.312, 22.141], [4.013, 0.316, 20.56], [9.209, 2.065, 22.516], [2.597, 2.066, 21.045], [7.844, 5.563, 21.032], [9.207, 5.568, 22.512], [6.404, 9.059, 22.561], [7.128, 0.185, 16.881], [1.151, 2.064, 22.568], [5.259, 0.31, 22.145], [4.011, 3.813, 20.561], [1.957, 4.725, 16.05], [1.396, 2.79, 13.289], [6.73, 3.811, 20.753], [3.536, 7.255, 18.373], [5.258, 7.311, 22.138], [9.071, 7.913, 15.083], [5.258, 3.812, 22.146], [7.846, 2.063, 21.038], [7.676, 5.45, 18.937], [0.09, 4.176, 18.18], [1.481, 3.814, 20.755], [2.557, 5.585, 18.891], [2.541, 8.983, 18.86], [9.258, 7.312, 20.549], [6.73, 0.312, 20.751], [4.067, 3.824, 17.464], [1.574, 6.816, 14.975], [5.588, 3.806, 18.807], [0.006, 3.814, 22.144], [5.713, 0.073, 18.486], [2.594, 5.565, 21.038], [1.15, 5.566, 22.562], [9.262, 0.317, 20.553], [6.717, 6.307, 15.033], [4.008, 7.311, 20.554], [6.403, 2.06, 22.564], [1.966, 0.218, 17.889], [8.106, 2.228, 18.907], [5.185, 8.581, 18.505], [8.806, 0.494, 18.173], [6.589, 3.979, 17.025], [6.161, 6.505, 12.779], [7.879, 4.962, 13.612], [1.284, 1.981, 16.562], [0.006, 7.313, 22.136], [7.646, 9.324, 18.956], [1.477, 7.314, 20.744], [3.961, 9.061, 22.511], [7.844, 9.062, 21.03], [5.032, 4.988, 16.145], [5.508, 1.935, 19.031], [6.728, 7.313, 20.743], [1.152, 9.06, 22.561], [6.818, 7.344, 18.566], [9.21, 9.064, 22.506], [3.959, 5.566, 22.516], [9.173, 3.035, 13.646], [6.925, 5.9, 13.702], [0.053, 1.759, 15.976], [8.789, 4.15, 13.009], [2.286, 5.991, 15.78], [3.487, 6.522, 16.371], [2.351, 9.714, 16.096], [7.363, 7.839, 16.77], [4.395, 4.165, 14.522], [5.274, 6.056, 18.193], [9.395, 2.045, 16.717]]}, "structure_after_r2SCAN": {"cell_angstrom": [10.5, 10.5, 28.0], "elements": "O O Si O O O O Si Si O O Si O O O Si O O Si Si Si O O Si O O O Si O O Si Si O O O O O Si Si O O O Si Si O O Si O O Si O O O O O O O O O Si O Si Si O O O O Si Si O O Si Hf O O O Hf Hf O O O Hf O Hf O Hf Hf O O Hf Hf O O O O Hf O O O O Hf Hf O Hf Hf O O O O O O O O O Hf Hf Hf Hf O O O O O Hf O O Hf O O O O Hf O O O Hf Hf O O O Hf O O O B B B B O O O O O O", "tags": "1000101110101100011011011111001100111011010100010001010111100101000010001122121211112122222221222112121221121122111212221221111111121222112212211111111111", "positions_angstrom": [[10.053, 1.453, 11.746], [0.514, 7.755, 8.23], [7.578, 5.099, 6.269], [5.448, 2.96, 7.623], [0.297, 9.713, 10.651], [6.96, 9.418, 6.052], [9.981, 7.159, 12.634], [10.291, 2.095, 13.227], [2.576, 0.587, 9.633], [1.35, 4.02, 5.684], [1.168, 9.53, 13.12], [0.034, 3.964, 6.669], [1.211, 1.465, 9.69], [10.202, 1.212, 14.64], [3.249, 5.728, 5.915], [6.077, 6.374, 8.522], [7.47, 6.648, 5.695], [10.006, 6.282, 10.086], [10.338, 0.743, 10.284], [3.808, 7.034, 6.679], [5.27, 3.011, 11.091], [3.511, 1.17, 14.644], [5.039, 7.69, 5.85], [3.572, 10.397, 15.615], [1.352, 5.541, 11.868], [7.954, 0.078, 10.973], [6.323, 2.042, 10.373], [5.515, 5.744, 11.445], [6.71, 7.757, 7.956], [0.316, 5.029, 7.86], [6.643, 0.493, 10.012], [1.625, 9.417, 11.579], [4.504, 6.445, 8.053], [2.979, 3.756, 7.756], [6.654, 0.624, 13.492], [2.751, 10.524, 11.16], [9.324, 4.673, 11.894], [4.164, 3.02, 8.58], [10.278, 5.93, 11.638], [8.688, 5.694, 16.426], [4.05, 3.232, 5.432], [2.076, 6.083, 9.466], [5.555, 2.891, 6.016], [7.956, 6.928, 15.784], [9.461, 0.794, 8.863], [3.743, 1.508, 8.988], [9.966, 0.881, 7.333], [4.183, 2.371, 12.062], [0.534, 10.145, 7.021], [2.902, 4.169, 6.164], [2.411, 9.718, 8.76], [6.19, 6.309, 10.11], [6.595, 4.036, 5.504], [6.038, 4.242, 11.778], [0.008, 2.388, 7.056], [7.201, 8.819, 13.132], [-0.192, 10.398, 17.73], [5.686, 10.082, 11.028], [2.233, 7.95, 11.312], [0.559, 6.25, 8.871], [9.084, 4.483, 6.103], [6.887, 10.096, 12.204], [1.488, 8.949, 7.674], [4.472, 3.822, 9.914], [8.576, 0.774, 6.523], [6.12, 1.372, 5.841], [6.996, 5.216, 7.804], [7.029, 0.372, 6.778], [2.453, 6.385, 11.009], [2.605, 8.134, 6.788], [6.599, 0.377, 8.402], [6.583, 7.89, 6.331], [6.714, 9.74, 14.93], [2.098, 2.076, 18.794], [6.107, 5.662, 22.464], [1.188, 0.414, 20.658], [1.703, 3.813, 17.739], [2.299, 9.161, 20.94], [4.808, 9.434, 15.161], [8.965, 3.913, 20.46], [3.921, 5.944, 11.454], [3.154, 2.764, 13.654], [3.936, 0.466, 17.139], [8.525, 4.066, 17.71], [3.665, 2.164, 22.429], [0.145, 8.182, 14.122], [-0.287, 0.411, 22.046], [3.718, 0.415, 20.464], [8.914, 2.164, 22.42], [2.302, 2.164, 20.949], [7.549, 5.662, 20.937], [8.912, 5.667, 22.416], [6.109, 9.157, 22.465], [6.9, 0.276, 16.79], [0.856, 2.162, 22.473], [4.964, 0.409, 22.05], [3.716, 3.911, 20.465], [1.701, 4.796, 15.93], [1.232, 2.82, 13.247], [6.434, 3.91, 20.658], [3.275, 7.351, 18.276], [4.962, 7.409, 22.043], [8.842, 8.09, 15.055], [4.963, 3.91, 22.05], [7.551, 2.161, 20.942], [7.412, 5.562, 18.856], [-0.14, 4.29, 18.105], [1.185, 3.912, 20.659], [2.294, 5.69, 18.794], [2.261, 9.075, 18.755], [8.963, 7.411, 20.453], [6.435, 0.411, 20.655], [3.818, 3.939, 17.37], [1.287, 6.928, 14.966], [5.322, 3.876, 18.708], [-0.29, 3.912, 22.048], [5.473, 0.162, 18.389], [2.299, 5.664, 20.943], [0.855, 5.665, 22.467], [8.967, 0.416, 20.458], [6.535, 6.393, 14.998], [3.713, 7.41, 20.459], [6.108, 2.158, 22.469], [1.733, 0.305, 17.784], [7.824, 2.321, 18.81], [4.923, 8.686, 18.457], [8.558, 0.597, 18.085], [6.348, 4.082, 16.949], [6.074, 6.514, 12.737], [7.803, 5.048, 13.672], [1.045, 2.092, 16.461], [-0.29, 7.412, 22.04], [7.39, 9.428, 18.863], [1.182, 7.412, 20.648], [3.665, 9.16, 22.415], [7.549, 9.161, 20.935], [4.809, 5.101, 16.058], [5.22, 2.017, 18.956], [6.433, 7.411, 20.648], [0.857, 9.159, 22.465], [6.557, 7.447, 18.482], [8.914, 9.163, 22.41], [3.664, 5.665, 22.42], [9.003, 3.059, 13.546], [6.815, 5.954, 13.693], [-0.188, 1.847, 15.895], [8.683, 4.246, 13.007], [2.036, 6.069, 15.705], [3.235, 6.601, 16.274], [2.115, 9.796, 15.98], [7.093, 7.976, 16.685], [4.198, 4.256, 14.439], [5.024, 6.174, 18.084], [9.16, 2.165, 16.628]]}, "run_times": ["melt and quench of 2 cells with the learned potential PET-MAD, 64 runs (154 atoms): 2,157 to 5,452 s each on 4 vCPUs (AMD EPYC, Intel Xeon).", "r²SCAN relaxation, 128 runs (154 atoms): 102 to 802 s each on 16 vCPUs (AMD EPYC, Intel Xeon).", "HSE06 single point, 4 runs (154 atoms): 323 to 417 s each on 16 vCPUs (AMD EPYC)."]}